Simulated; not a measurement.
{"formula": "Cu2HgSiS4", "space_group": "Pmn2_1", "property": "lattice thermal conductivity", "of": {"temperature_K": 600}, "method": {"name": "the phonons' Boltzmann equation with three-phonon, four-phonon and isotope scattering, and wave-like tunnelling between branches, on forces from r²SCAN", "program": "The DFT code, phono3py 4.13 and FourPhonon 1.3, with our own scripts for the force constants", "known_error": "In our tests near 300 K, some in PBEsol, crystals that were too anharmonic for this method or had imaginary modes came out at 0.3 to 4 times the measured value."}, "notes": ["The crystal is taken as perfectly ordered, and any mixing of its elements on one kind of site, as in a solid solution, would usually lower the conductivity, and greatly if their masses differ widely.", "Wavevectors q are in the reciprocal axes of the conventional cell.", "The values leave out spin–orbit coupling.", "The remaining notes are on the crystal's structure and ground state.", "r²SCAN puts Cu's and Ag's filled d levels too high, so such a compound's gap is typically 0.6 to 1.1 eV too narrow, and can close."], "caution": "Some of these results are doubtful; see the notes after them.", "values": {"conductivity_W_per_m_K": null}, "structure": {"cell": {"a": 7.609, "b": 6.447, "c": 6.266}, "sites": [["Cu", "4b", 0.2489, 0.1734, 0], ["Hg", "2a", 0, 0.3478, 0.4948], ["Si", "2a", 0, 0.6813, 0.0055], ["S", "2a", 0, 0.3576, 0.0893], ["S", "2a", 0, 0.7116, 0.6647], ["S", "4b", 0.2228, 0.8407, 0.1362]], "relaxed_in": "r²SCAN", "starting_structure": "a calculated one from the Materials Project"}, "ground_state": {"method": "r²SCAN", "program": "dft", "energy_above_hull_meV_per_atom": 0, "magnetic_order": "none"}, "notes_on_the_results": {"notes": ["The conductivity isn't settled, since in displacements as large as thermal motion's at 600 K the cubic forces are 30.1% of the harmonic ones, and we trust force constants of the lattice at rest only up to 30%. The fitted force constants give no imaginary phonon.", "Its phonons' widths are on average 9.3% of their frequencies, where we trust this perturbation theory only up to 8%. The solution itself came to 0.76 W/(m K), as a mean over directions. That and the figures below may be far off, and count as no values. In our tests, crystals that were too anharmonic mostly came out at 0.4 to 0.9 times their measured conductivities, but CuI at 4 times. The force constants were fitted to the forces in 86 randomly displaced supercells, with Born charges found by perturbation theory with r²SCAN.", "By direction, the solution came to 0.86 W/(m K) along a, 0.68 along b and 0.73 along c.", "The heat capacity is 2.09 MJ/(m³ K). In displacements as large as classical thermal motion's, the cubic forces are 30% of the harmonic ones. The strongest bonds set that figure, which says little of a loosely held atom. Over all the modes, most of which carry little heat, the phonons' widths are on average 9.3% of their frequencies. Four-phonon collisions make 33% of the scattering of those that carry the heat.", "Half of the heat is carried by phonons below 25 cm⁻¹, and nine tenths below 76, in a spectrum that reaches 529 and whose widest gap runs from 381 to 479. Half is carried by free paths of over 43 nm, in modes that hold 0.14% of the heat capacity. Half is carried by phonons that are faster than 2.0 km/s, and half by those that live longer than 14 ps. These medians follow whichever modes still carry the heat, so more scattering can raise them.", "By frequency, in steps of 20 cm⁻¹ from zero, the shares of the heat are 34, 48, 4, 6, 3, 1 and 1%, with 5% above 140. By branch, counted from the lowest at each wavevector, the first 6 carry 32, 35, 12, 3, 1 and 0%, and the other 42 together 17%.", "These are the 8 modes with the largest shares of the heat on this mesh of 441 wavevectors, each with its number of equivalent wavevectors, its frequency, speed and lifetime, and their joint share: branch 1 at q = (0, 0, 1/9), ×2, 13 cm⁻¹, 2.1 km/s, 110 ps, 8.0%; branch 2 at q = (0, 1/7, 0), ×2, 16 cm⁻¹, 2.1 km/s, 75 ps, 7.7%; branch 2 at q = (1/7, 0, 0), ×2, 15 cm⁻¹, 2.2 km/s, 58 ps, 5.7%; branch 3 at q = (0, 1/7, 0), ×2, 32 cm⁻¹, 3.5 km/s, 16 ps, 4.8%; branch 2 at q = (0, 1/7, 1/9), ×4, 25 cm⁻¹, 2.3 km/s, 22 ps, 4.5%; branch 1 at q = (1/7, 0, 0), ×2, 14 cm⁻¹, 2.1 km/s, 52 ps, 4.5%; branch 1 at q = (1/7, 1/7, 0), ×4, 20 cm⁻¹, 1.9 km/s, 32 ps, 4.4%; branch 1 at q = (1/7, 0, 1/9), ×4, 18 cm⁻¹, 2.0 km/s, 30 ps, 3.8%. The modes nearest Γ also stand for the longer waves that the mesh misses, so their shares, and those of the lowest frequencies, depend on the mesh. The four-phonon rates are sampled at random, so the lifetime and share of a mode that is scattered mostly that way can be far off.", "It would be 51% higher without four-phonon scattering, the same with one isotope of each element, and the same by relaxation times, which treat every collision as resisting the flow. Tunnelling between modes gives 28% of it, or 0.21 W/(m K), which is left out of the shares of the heat above. Tunnelling isn't calculated again for any figure in grains, with one isotope or without four-phonon scattering. Our own correction for the longest sound waves, which phono3py's mesh samples poorly, gives 18% of the conductivity. In grains of 100 nm, whose walls scatter every phonon, it is 0.57 W/(m K), or 75% as much.", "At 600 K its phonons are strongly damped. Heat then also shifts their frequencies, which is left out, and can change the value by a third or more.", "A separate calculation of its harmonic spectrum, by frozen waves, found no imaginary mode at its own wavevectors."]}, "run_times": {"this_property": ["Drawing of randomly displaced supercells: 2 s on 4 vCPUs (AMD EPYC).", "r²SCAN single point, 90 runs: from 9 s (64 atoms, 4 k-points) to 37 s (80 atoms, 12 k-points) on 16 vCPUs (AMD EPYC), summing to 26 min.", "r²SCAN DFPT permittivity and Born charges with their ground state (16 atoms, 120 k-points, 504-point k-mesh for the density and further k-points of its own for the field's response): 2.1 min on 16 vCPUs (AMD EPYC).", "phono3py and FourPhonon, phonon Boltzmann transport with three-phonon scattering and randomly sampled four-phonon processes, after a fit of force constants to given forces (16 atoms, 441 three-phonon q-points): 2.3 min on 16 vCPUs (AMD EPYC).", "Together these used 8.1 vCPU-hours."]}}